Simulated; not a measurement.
{"formula": "Cs2CuNiCl6", "space_group": "I4/mmm", "property": "magnetic ground state among collinear orders", "method": {"name": "r²SCAN+U+rVV10 (U = 3 eV on Cu and 2.4 eV on Ni)", "program": "dft", "known_error": "On oxides and halides with a U in our tests, it told rightly whether a magnet has a net moment or is an antiferromagnet in 158 of 184, missed measured ordered moments by 0.3 μB on average, and gave an order to 10 of 11 that really have none. Its competing phases and elements may have used any of our builds. Put on one zero, their energies agreed within 0.13 meV per atom in nine of ten, but about one magnetic run in fifty ended in another state."}, "notes": ["The moments are spins alone, and a site's is that within a sphere whose radius is about 0.4 of its atom's shortest bond.", "A label such as Cl2 counts that element's sites, in the structure's order.", "In our tests on five chlorides and bromides, the gap in r²SCAN with a U was up to 1.5 eV too narrow.", "Where Cu is beyond divalent, the gap and the moments can be false: r²SCAN with a U gave both to LaCuO₃, whose films are paramagnetic metals (Wang et al., arXiv:2504.07369, 2025)."], "caution": "Some of these results are doubtful; see the notes after them.", "values": {"magnetic_order": "antiferromagnetic", "kind_of_order_is_decided_in_this_method": false, "net_moment_μB_per_formula_unit": 0.0, "site_moments_μB": {"Cu": [0.51, -0.51], "Ni": [1.63, -1.63], "Cl2": [0.04, -0.04]}, "list_of_orders_from_another_structure_or_filling": [{"order": "parallel spins on Ni with Cu opposed", "energy_meV_per_magnetic_atom": 0}, {"order": "the ground state's order (spins opposed in all of the Cu–Ni pairs at 4.86 Å and half at 4.99 Å)", "energy_meV_per_magnetic_atom": 10.1}, {"order": "spins opposed in half of the Cu–Ni pairs at 4.86 Å and 3/4 at 4.99 Å", "energy_meV_per_magnetic_atom": 32}, {"order": "spins opposed in half of the Cu–Ni pairs at 4.86 Å and half at 4.99 Å", "energy_meV_per_magnetic_atom": 48}]}, "structure": {"cell": {"a": 6.865, "c": 10.484}, "sites": [["Cs", "4d", 0, 0.5, 0.25], ["Cu", "2a", 0, 0, 0], ["Ni", "2b", 0, 0, 0.5], ["Cl", "4e", 0, 0, 0.2822], ["Cl", "8h", 0.2384, 0.2384, 0]], "relaxed_in": "r²SCAN+U+rVV10 (U = 3 eV on Cu and 2.4 eV on Ni)", "starting_structure": "a calculated one from the Alexandria database"}, "ground_state": {"method": "r²SCAN+U+rVV10", "program": "dft", "energy_above_hull_meV_per_atom": 50}, "notes_on_the_results": {"notes": ["The lowest orders lie so close that the rougher and the final runs rank them differently, so the kind of order isn't decided.", "By their coarse meshes of k-points, the list's energies can be several meV off.", "The runs in the list of orders had another structure, spin state or filling of the orbitals than the ground state, so their energies don't measure the coupling of its spins.", "The crystal's relaxation moved far from the starting structure.", "Spins are opposed in all of the Cu–Ni pairs at 4.85 Å and in none at 5.24 Å. The spins form alternating (100) layers, 3.4 Å apart. In the usual tetragonal axes of the undistorted crystal, they are (112) layers. The pairs that Cl bridges at over 140° are Cu–Cl–Ni at 4.85 Å (180°), all opposed; and Cu–Cl–Ni at 5.24 Å (180°), all parallel.", "This is the lowest state found from nine collinear starts. The list's distances and energies, per Cu or Ni atom, are from rougher runs with fewer k-points, on the structure to which parallel spins first relaxed. With the two compared states relaxed and with the full k-points, this state lies 1.9 meV per Cu or Ni atom below the state whose large Ni spins are parallel. The list leaves out further states, from +53 up. In the list, the state at 0 is a metal.", "This order ends lower than in the list, after a relaxation that strains the crystal by up to 4.9% and shifts atoms by up to 0.23 Å.", "Parallel spins gain 83 meV per Cu or Ni atom by a distortion that changes the crystal's symmetry, to which an opposed order led, and the comparison allows for that.", "The electrons with a U may settle in several states, and this is the lowest that a search found in this cell. The orbitals with a U have less symmetry than the starting structure, and the atoms were free to follow."]}}